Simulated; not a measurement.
{"formula": "Li4EuN2", "space_group": "I4_1/amd", "property": "Bader charges", "method": {"name": "r²SCAN, with Bader's analysis of the density", "program": "our DFT code", "known_error": "In our tests on over 100 crystals, our DFT code's and VASP's mean charges of an element differed by 0.01 e in the median, and by about 0.3 e at most, in perchlorates, where our DFT code's match a calculation with all the electrons."}, "notes": ["A Bader charge is not an oxidation state: in a salt it's usually smaller, and in an alloy it also counts how the atoms share the space.", "Our own script averages the atoms' charges, and gives any maximum of the density on a bond between two like atoms of a non-metal or metalloid to those atoms.", "Electrons between the atoms, as in an electride, count as an atom's unless the density has a maximum there.", "The remaining notes are on the crystal's structure and ground state.", "r²SCAN can make the volume of a compound of divalent Eu 5% too small. It also binds trivalent Eu too weakly, by about 0.6 eV for each Eu atom beyond its usual error, in our test against measurement.", "r²SCAN can choose the wrong magnetic order in a metal."], "caution": "The crystal's structure or ground state is in some doubt; see the notes after the results.", "values": {"mean_charges_e": {"Li": 0.84, "Eu": 1.29, "N": -2.33}, "mean_basin_volumes_Å3": {"Li": 3.6, "Eu": 22.6, "N": 27.9}}, "structure": {"origin_choice": 2, "cell": {"a": 3.782, "c": 25.917}, "sites": [["Li", "8e", 0, 0.25, 0.3063], ["Li", "8e", 0, 0.25, 0.7707], ["Eu", "4a", 0, 0.75, 0.125], ["N", "8e", 0, 0.25, 0.0597]], "relaxed_in": "r²SCAN", "starting_structure": "a calculated one, made by putting other elements into a structure from the Materials Project or the Crystallography Open Database and relaxing it with the learned potential PET-OMat"}, "ground_state": {"method": "r²SCAN", "program": "our DFT code", "energy_above_hull_meV_per_atom": 3, "magnetic_order": "ferromagnetic", "kind_of_order_is_decided_in_this_method": false}, "notes_on_the_results": {"notes": ["The remaining notes are on the crystal's structure and ground state.", "The magnetic order is undecided, since the lowest states are too close to rank with confidence.", "r²SCAN puts europium's filled 4f states too high, which often closes a gap, and then makes its magnetic order unreliable. In that functional the crystal's electrons nearly fill whole bands, so the real one may well be a semiconductor."]}, "run_times": {"this_property": ["Our DFT code, r²SCAN single point with Bader charges (14 atoms, 484 k-points, spin-polarised): 18 s on 16 vCPUs (AMD EPYC)."]}}